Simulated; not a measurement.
{"formula": "Ni2O(PO4)", "space_group": "Pnma", "property": "magnetic ground state among collinear orders", "method": {"name": "r²SCAN+U (U = 2.4 eV on Ni)", "program": "dft", "known_error": "On oxides and halides with a U in our tests, it told rightly whether a magnet has a net moment or is an antiferromagnet in 158 of 184, missed measured ordered moments by 0.3 μB on average, and gave an order to 10 of 11 that really have none. Its competing phases and elements may have used any of our builds. Put on one zero, their energies agreed within 0.13 meV per atom in nine of ten, but about one magnetic run in fifty ended in another state."}, "notes": ["The moments are spins alone, and a site's is that within a sphere whose radius is about 0.4 of its atom's shortest bond.", "A label such as Ni1 counts that element's sites, in the structure's order.", "The polarisation is averaged over about 0.1 eV."], "caution": "Some of these results are doubtful; see the notes after them.", "values": {"magnetic_order": "ferromagnetic", "kind_of_order_is_decided_in_this_method": true, "net_moment_μB_per_formula_unit": 3.0, "magnetisation_T": 0.42, "site_moments_μB": {"Ni1": 1.56, "Ni2": 1.36, "O1": 0.03, "O2": 0.07, "O3": -0.17}, "spin_polarisation_at_fermi_level_percent": 100, "whole_band_gap_of_the_insulating_spin_eV": 3.01, "list_of_orders": [{"order": "parallel spins", "energy_meV_per_magnetic_atom": 0}, {"order": "spins opposed in half of the Ni1–Ni2 pairs at 2.78 Å, none of the Ni2–Ni2 pairs at 3.55 Å and all of the Ni1–Ni1 pairs at 5.14 Å", "energy_meV_per_magnetic_atom": 10.4}, {"order": "spins opposed in half of the Ni1–Ni2 pairs at 2.78 Å, none of the Ni2–Ni2 pairs at 3.55 Å and none of the Ni1–Ni1 pairs at 5.14 Å", "energy_meV_per_magnetic_atom": 16.0}, {"order": "spins opposed in all of the Ni1–Ni2 pairs at 2.78 Å, none of the Ni2–Ni2 pairs at 3.55 Å and none of the Ni1–Ni1 pairs at 5.14 Å", "energy_meV_per_magnetic_atom": 28}]}, "structure": {"cell": {"a": 7.066, "b": 6.257, "c": 7.472}, "sites": [["Ni", "4a", 0, 0, 0], ["Ni", "4c", 0.141, 0.25, 0.2765], ["P", "4c", 0.379, 0.25, 0.8616], ["O", "4c", 0.0525, 0.25, 0.5244], ["O", "4c", 0.1951, 0.25, 0.9766], ["O", "4c", 0.3977, 0.25, 0.36], ["O", "8d", 0.1321, 0.5557, 0.2336]], "relaxed_in": "r²SCAN+U (U = 2.4 eV on Ni)", "starting_structure": "a calculated one from the Materials Project"}, "ground_state": {"method": "r²SCAN+U", "program": "dft", "energy_above_hull_meV_per_atom": 47}, "notes_on_the_results": {"notes": ["By their coarse meshes of k-points, the list's energies can be several meV off.", "Another structure of this formula, one from the Materials Project in space group I4_1/amd, lies 14 meV per atom below the crystal.", "This is the lowest state found from 14 collinear starts. The list's distances and energies, per Ni, are from rougher runs with fewer k-points, on the structure relaxed from parallel spins. With the two compared states relaxed and with the full k-points, the best other state lies 6.3 meV per Ni higher. The gap depends on the magnetic order: on the k-points of the final runs in r²SCAN+U, an order with opposed spins at +6.3 meV per Ni has a gap of about 0.3 eV, where the given order has none. The list leaves out further states, from +18.6 up.", "The electrons with a U may settle in several states, and this is the lowest that a search found in this cell.", "It is a half-metal, with its gap in the minority spin.", "The crystal comes out as a metal with its U, which suits insulators: a U favours moments, and an order of charges or orbitals that would open a gap can be missed."]}}